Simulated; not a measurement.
{"formula": "La4SiAsTe2", "space_group": "P2/m", "property": "plasma frequency and Fermi velocity", "method": {"name": "r²SCAN+rVV10", "program": "The DFT code and BoltzTraP2 26.3.1", "known_error": "In our tests on 28 metals, its plasma frequencies missed the measured ones by 13% in the median and were mostly too high, most of all in the magnets Fe and FeSn, at 1.7 and 2.6 times the measured."}, "notes": ["BoltzTraP2 interpolated the bands from 612 irreducible k-points. The sums over the Fermi surface are at 300 K, without spin–orbit coupling. The plasma frequency is Drude's, unscreened. All electrons are taken to have one mean free path λ, which isn't calculated. Correlations that make electrons heavier are left out."], "values": {"plasma_frequency_eV": 3.08, "rms_fermi_velocity_1e5_m_per_s": 6.22, "resistivity_times_mean_free_path_1e-16_ohm_m2": 32.3, "lowest_plasma_frequency_eV": 2.92, "highest_plasma_frequency_eV": 3.19, "resistivity_times_mean_free_path_along_best_axis_1e-16_ohm_m2": 30.9, "resistivity_times_mean_free_path_along_worst_axis_1e-16_ohm_m2": 34.8}, "structure": {"cell": {"a": 7.707, "b": 4.451, "c": 7.875, "beta": 108.97}, "sites": [["La", "2m", 0.2562, 0, 0.7763], ["La", "2n", 0.239, 0.5, 0.2243], ["Si", "1a", 0, 0, 0], ["As", "1e", 0.5, 0.5, 0], ["Te", "1f", 0, 0.5, 0.5], ["Te", "1g", 0.5, 0, 0.5]], "relaxed_in": "r²SCAN+rVV10", "starting_structure": "a calculated one from the Alexandria database"}, "ground_state": {"method": "r²SCAN+rVV10", "program": "dft", "energy_above_hull_meV_per_atom": 0, "magnetic_order": "none"}, "notes_on_the_results": {"notes": ["The plasma frequency is 3.19 eV along b, 3.14 at 3° from a and 2.92 at 3° from the normal to the ab plane, with a root mean square of 3.08. On their own k-mesh, these sums have 0.30 states per eV and atom at the Fermi level.", "The resistivity times λ is 30.9 × 10⁻¹⁶ Ω m² along b, 31.6 at 5° from a and 34.8 at 5° from the normal to the ab plane, with a harmonic mean of 32.3."]}, "run_times": {"this_property": ["r²SCAN+rVV10 single point with band energies, 5 runs (8 atoms, 168 k-points): from 10 s (bands at 91 k-points) to 26 s (bands at 612 k-points) on 16 vCPUs (AMD EPYC), summing to 92 s.", "BoltzTraP2, band interpolation and Boltzmann transport, 3 runs (8 atoms, 2 bands): from 4 s (91 irreducible k-points) to 5 s (612 irreducible k-points) on 4 vCPUs (AMD EPYC), summing to 13 s.", "Together these used 25 vCPU-minutes."]}}